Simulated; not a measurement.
{"formula": "Ag4AuO4", "space_group": "I4/m", "property": "Mössbauer parameters", "of": {"nucleus": "197Au"}, "method": {"name": "r²SCAN", "program": "dft", "known_error": "Those of linear gold(I) were 11 to 38% too small, and those of square-planar gold(III) up to 1.9 mm/s off, most of all where the measured one is near zero."}, "notes": ["Spin–orbit coupling is left out, which can move the gradients at and beside Au. In our tests it moved some heavy elements' by next to nothing, and Bi's in Bi₂Se₃ by over half."], "structure": {"cell": {"a": 7.434, "c": 4.446}, "sites": [["Ag", "8h", 0.2255, 0.4208, 0], ["Au", "2a", 0, 0, 0], ["O", "8h", 0.0675, 0.7368, 0]], "relaxed_in": "r²SCAN", "starting_structure": "a calculated one from the Alexandria database"}, "values": {"sites": {"Au": {"isomer_shift_mm_per_s": null, "quadrupole_splitting_mm_per_s": 1.59, "Vzz_1e21_V_per_m2": 14.9, "asymmetry": 0, "Vzz_axis": "along c"}}}, "ground_state": {"method": "r²SCAN", "program": "dft", "energy_above_hull_meV_per_atom": 53, "magnetic_order": "none"}, "notes_on_the_results": {"notes": ["The parameters are for atoms at rest. Velocities are for the γ ray of 77.3 keV. The splitting has the sign of eQVzz, for the ground level's tabulated quadrupole moment Q of +547 mb (Stone, IAEA, INDC(NDS)-0833, 2021).", "At Au the isomer shift comes out as +1.65 mm/s.", "By Löwdin's projections in the DFT code, Au's d orbitals hold 9.01 electrons, and dxy + dx²−y² − (dxz + dyz)/2 − dz² is −0.56, with z along the axis of Vzz. These counts move charge from anions to cations, so they compare only between sites with like neighbours, and to about 0.03 electron. A positive imbalance makes Vzz more positive, but uneven p orbitals, which aren't counted, often outweigh it.", "The isomer shift is against a source in Pt, from the density at the nucleus by a straight line that is fitted to the measured shifts of 12 sites. It misses those by nearly a fifth of their range, so the shift isn't given as a value."]}, "run_times": {"this_property": ["r²SCAN single point with electric field gradients (9 atoms, 4,000 k-points): 96 s on 4 vCPUs (Intel Xeon).", "r²SCAN single point with electric field gradients on a coarser k-mesh as a check (9 atoms, 1,440 k-points): 38 s on 4 vCPUs (Intel Xeon).", "r²SCAN single point (9 atoms, 768 k-points): 20 s on 4 vCPUs (AMD EPYC).", "Together these used 10 vCPU-minutes."]}}